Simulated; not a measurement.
{"material": "amorphous SiO₂/largely crystalline HfO₂ with an oxide layer of 50% Ba and 50% Nb", "family": "dipole layers between amorphous silica and largely crystalline hafnia", "design": {"dopant": "Ba", "codopant": "Nb", "share": 50}, "added_cations_1e14_per_cm2": {"Ba": 3.63, "Nb": 3.63}, "method": "Learned potentials made this structure. NEP89 quenched the two films, and PET-MAD relaxed them, and then, with every mass set to 25 u, melted the middle of the stack at 5000 K, held it at 3200 K for 4.5 ps, cooled it to 1400 K in 9 ps and then to 100 K, and relaxed it. r²SCAN in our DFT code at 500 eV (PAW, Γ point, dipole correction) then relaxed it for up to 12 steps, towards 0.12 eV/Å. Atoms tagged 0 stayed where the potentials put them, and those tagged 2 moved as one body. The undoped stacks' and crystalline oxides' values were calculated beforehand in our DFT code, with the same PAW files. A threshold shift is the vacuum step of a blank, which is the same stack with a layer of HfO₂, less this stack's.", "check_against_measurements": {"summary": "This method missed its check against measured shifts twice. At first, against the stack with no layer, only three of La, Al, Y, Mg and Sc had the right sign, where four were asked. The blank was brought in after that, and Ti, Ta, Sr and three lanthanides were tried, the last with Y standing in for them in the melt. Differences between layers were then 0.32 V off (root mean square), where 0.25 was allowed and predicting no change gives 0.44. Against the blank, ten of the 11 shifts were too negative, and two of the three measured as positive weren't reproduced. The most negative shift was about twice the largest reported for it, and for the four new elements with negative measured shifts, differences were no better than predicting none. So the check supports a large change's direction, and not its size. Most measured doses are unknown, and two values are inferred from abstracts. The other elements, and the gap, thickness and energy, are unchecked.", "properties": {"threshold shift": {"bar": "missed, with differences between layers 0.32 V off, where 0.25 was allowed and predicting no change gives 0.44, and two of three measured positive shifts not reproduced", "least_change_taken_as_resolved": "0.75 V"}}}, "limits": "There is no silicon channel, gate metal or fixed charge, and the layer was put at the interface by hand. The potentials have no explicit long-range electrostatics. PET-MAD's energies favour large dipoles more than r²SCAN's do, so it probably exaggerates differences between layers. The slab's free faces can set its gap. The melt's height is fixed by an assumed volume for each oxide, which the added thickness mostly repeats.", "zero_of_the_shifts": "The blank only adds HfO₂ to HfO₂, which should shift nothing, yet its vacuum step lies 0.26 ± 0.05 V from that of the stack with no layer, for an unknown cause. So the zero of these shifts is unsure by about that much, and those from the blank were mostly more negative than the measured ones.", "cells": 128, "threshold_shift_V": {"mean": -0.804, "standard_error": 0.074}, "added_thickness_angstrom": {"mean": 3.203, "standard_error": 0.022}, "slab_gap_r2SCAN_plus_HSE06_opening_eV": {"mean": 4.287, "standard_error": 0.047}, "energy_per_cation_from_crystalline_oxide_eV": {"mean": -1.066, "standard_error": 0.031}, "single_cells_shifts_V": [-1.61, -1.53, -0.47, -2.42, -1.08, -0.02, -1.03, -1.39, -0.66, -1.9, -2.27, -0.91, -0.99, -1.63, -0.12, -0.06, -1.75, -1.7, 0.62, 0.56, -0.47, 0.09, -1.31, -0.99, -0.02, 0.42, -1.14, -1.02, -0.37, -1.6, -0.74, -0.36, -1.05, -2.2, -0.95, -0.47, -1.41, -1.28, -1.13, -0.68, -0.13, 1.51, -0.82, -0.91, -0.68, 0.3, -0.54, -1.06, -0.02, -1.18, -0.73, -0.48, -0.51, -0.93, -0.15, -0.18, -2.19, -1.38, -1.66, -1.65, -1.4, -1.64, -0.97, -0.99, -1.12, -1.13, -1.39, -0.66, -0.28, -0.55, -0.15, 0.27, 1.35, 0.0, 0.24, -1.56, -1.23, -1.91, -0.76, -1.67, 0.27, 0.16, -1.48, -2.01, -1.28, -0.98, 0.36, -0.18, -2.92, -1.27, 0.8, -0.74, -0.49, 0.12, 0.7, -0.12, -2.37, -0.57, -0.51, 0.39, -1.52, -1.71, -1.04, -1.79, 1.3, -0.95, 0.21, -0.68, -1.67, -1.9, -1.25, -1.07, -1.26, -1.29, -1.35, -0.96, 0.43, -0.24, -1.45, -2.42, -0.63, -1.03, 0.61, -2.04, -0.18, -0.69, 0.14, -0.38], "report": "Means over 128 cells, each ± its standard error. Learned potentials melted, quenched and relaxed them, and r²SCAN relaxed their middles further.\nThreshold shift from the blank: −0.80 ± 0.07 V. Single cells scatter by 0.84 V, with quartiles of −1.39, −0.94 and −0.18 V.\nThat is a dipole of −0.29 ± 0.03 D for each added cation, counted positive where the hafnia's side is positive.\nFrom the stack with no layer, the shift would be −0.54 ± 0.07 V. The check against measurements didn't settle which zero is better.\nFormal ionic charges on the same atoms, with no electronic screening, would give −0.92 ± 0.33 V from the blank.\nIn 4 of the cells, HSE06 at fixed atoms moves the shift by −0.08 ± 0.03 V. That isn't included.\nNo measured shift was compared for Ba.\nNo measured shift was compared for Nb.\nBa: effective coordination number 5.6, with Ba–O bonds of 2.71 Å. Of its oxygens, 45% also bind Si and 44% Hf. Its depths have a standard deviation of 1.8 Å.\nNb: effective coordination number 4.6, with Nb–O bonds of 1.92 Å. Of its oxygens, 20% also bind Si and 59% Hf. Its depths have a standard deviation of 1.6 Å.\nAgainst the stack with no layer, Si–O–Si bridges change by +0.1 ± 0.2 a cell, and oxygens on just one Si by −0.1 ± 0.4. Against the blank, whose HfO₂ itself opens about two bridges, they change by +2.2 ± 0.2 and −4.2 ± 0.3.\nThickness added to the stack with no layer: +3.20 ± 0.02 Å. The melt was held 3.17 Å taller, by an assumed 43.8 Å³ for each added cation with its oxygen, so this thickness mostly repeats an input.\nGap of the whole slab: 4.29 ± 0.05 eV, against 5.09 in the blank. It is r²SCAN's mean of 3.21 eV, plus the 1.08 eV that HSE06 adds in 4 of the cells.\nIn r²SCAN the highest filled state lies 94% on O, with 37% in the two unmelted outer layers. In r²SCAN the lowest empty state lies 60% on Nb, 33% on O, with 3% in the two unmelted outer layers. A state's shares are as our DFT code divides it among the atoms, and another division would give other shares.\nEnergy to take in a cation from BaO (space group 225, relaxed in r²SCAN in VASP) and Nb₂O₅ (space group 15, relaxed in r²SCAN in VASP): −1.07 ± 0.03 eV. It includes what the fast quench leaves in the glass.\nr²SCAN's root mean square force on the melted atoms was 0.24 eV/Å before it relaxed them. The largest force left in a cell has a median of 0.10 eV/Å, and is at most 1.33.", "run_times": ["melt and quench of 2 cells with the learned potential PET-MAD, 64 runs (166 atoms): 2,887 to 5,037 s each on 4 vCPUs (AMD EPYC, Intel Xeon).", "r²SCAN relaxation in our DFT code, 128 runs (166 atoms): 111 to 1,310 s each on 16 vCPUs (AMD EPYC, Intel Xeon).", "HSE06 single point in our DFT code, 4 runs (166 atoms): 377 to 458 s each on 16 vCPUs (AMD EPYC)."]}